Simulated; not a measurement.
{"formula": "BaCaIr2Si2", "space_group": "P4mm", "property": "electric field gradients and quadrupole couplings", "method": {"name": "r²SCAN+rVV10", "program": "dft", "known_error": "These runs use the DFT code's usual PAW data, as the ground state did."}, "notes": ["The gradients are for atoms at rest. Vzz is the tensor's principal value of largest size. A coupling is the size of eQVzz/h, for the isotope's tabulated quadrupole moment Q (Stone, IAEA, INDC(NDS)-0833, 2021). A site's number counts its element's sites in the structure's order.", "Spin–orbit coupling is left out, which can move the gradients at and beside Ir. In our tests it moved some heavy elements' by next to nothing, and Bi's in Bi₂Se₃ by over half."], "caution": "Some of these results are doubtful; see the notes after them.", "values": {"sites": {"Ba": {"Vzz_1e21_V_per_m2": -10.8, "asymmetry": 0.0, "isotope": "137Ba", "quadrupole_coupling_size_MHz": 61.5, "highest_NQR_line_MHz": 30.8}, "Ca": {"Vzz_1e21_V_per_m2": -0.86, "asymmetry": 0.0, "isotope": "43Ca", "quadrupole_coupling_size_MHz": 0.849, "highest_NQR_line_MHz": 0.182}, "Ir": {"Vzz_1e21_V_per_m2": 10.0, "asymmetry": 0.32, "Vzz_axis": "along c", "isotope": "191Ir", "quadrupole_coupling_size_MHz": 197, "highest_NQR_line_MHz": 100}, "Si1": {"Vzz_1e21_V_per_m2": -0.08, "asymmetry": 0.0}, "Si2": {"Vzz_1e21_V_per_m2": 0.09, "asymmetry": 0.0}}}, "structure": {"cell": {"a": 4.091, "c": 8.419}, "sites": [["Ba", "1a", 0, 0, 0], ["Ca", "1b", 0.5, 0.5, 0.3781], ["Ir", "2c", 0.5, 0, 0.6549], ["Si", "1a", 0, 0, 0.5048], ["Si", "1b", 0.5, 0.5, 0.8011]], "relaxed_in": "r²SCAN+rVV10", "starting_structure": "a calculated one from the Open Quantum Materials Database"}, "ground_state": {"method": "r²SCAN+rVV10", "program": "dft", "energy_above_hull_meV_per_atom": 30, "magnetic_order": "ferromagnetic", "kind_of_order_is_decided_in_this_method": false}, "notes_on_the_results": {"notes": ["By Löwdin's projections in the DFT code, Ir's d orbitals hold 8.11 electrons, and dxy + dx²−y² − (dxz + dyz)/2 − dz² is −0.20, with z along the axis of Vzz. These counts move charge from anions to cations, so they compare only between sites with like neighbours, and to about 0.03 electron. A positive imbalance makes Vzz more positive, but uneven p orbitals, which aren't counted, often outweigh it.", "The gradient at Ir is less sure than the known error says.", "At Ba, Ca, Si1 and Si2, a coarser mesh of k-points may change the gradient by up to a quarter, or by 0.04 × 10²¹ V/m² where it is small.", "The remaining notes are on the crystal's structure and ground state.", "The magnetic order is undecided, since no order with opposed spins was tried. DFT often gives a metal weak moments that the real one lacks, so this one's may not be real."]}, "run_times": {"this_property": ["r²SCAN+rVV10 single point with electric field gradients (6 atoms, 2,744 k-points, spin-polarised): 5.0 min on 4 vCPUs (Intel Xeon).", "r²SCAN+rVV10 single point with electric field gradients on a coarser k-mesh as a check (6 atoms, 1,280 k-points, spin-polarised): 2.1 min on 4 vCPUs (Intel Xeon).", "r²SCAN+rVV10 single point, 2 runs (6 atoms, 576 k-points, spin-polarised): 2.0 to 2.1 min each on 4 vCPUs (AMD EPYC).", "Together these used 45 vCPU-minutes."]}}